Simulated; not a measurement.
{"series": "Permittivity and gap: perovskite SrTiO₃, as a (hkl) film clamped to the lattice of CaRuO₃", "what_changes": "the film's plane", "about": "These values are gathered from the members' own records, and the series may have further members that aren't given here. A pair of members is compared in the methods that have both. The methods disagree on it if two put it in opposite orders, each by more than any stated margin, and it's otherwise too close to tell if one is within that margin. Signs are counted likewise. A percentage is null where the mean size is within the margin. Agreement between methods doesn't show that they're right.", "quantities": [{"quantity": "1000 over the static permittivity normal to the film", "methods_and_checks": ["DFT in VASP at 0 K, in small ordered cells, from structures that the learned potential PET-MAD proposed. Each functional has its own relaxations. A ferroelectric cell's permittivity is that of one frozen domain. So a dopant or strain that makes it more polar can lower it here, and yet raise it at room temperature, by bringing the Curie point nearer. No such permittivity has a check against measurements. Of the checks against measurements that bear on such cells, r²SCAN+rVV10 passed 2 and missed 3, as the members' records say. Undoped SrTiO₃ is slightly ferroelectric here in r²SCAN+rVV10 and PBEsol, but not in the LDA, so a change that undoes this can raise its permittivity. The real crystal isn't polar even when cold, because of its ions' quantum motion, which is left out here."], "members": [{"member": "(001)", "note": "By formal charges, its ions' shifts give a polarisation in µC/cm² of 16 in r²SCAN+rVV10, 17 in PBEsol and 12.1 in the LDA. Its own record lists a doubt.", "r²SCAN+rVV10": 18.2, "PBEsol": 19.8, "LDA": 11.9}, {"member": "(110)", "note": "By formal charges, its ions' shifts give a polarisation in µC/cm² of 3.2 in r²SCAN+rVV10, 7 in PBEsol and 0 in the LDA. Its own record lists a doubt.", "r²SCAN+rVV10": 0.8, "PBEsol": 3.0, "LDA": 2.3}, {"member": "(111)", "note": "Its own record lists a doubt.", "r²SCAN+rVV10": 2.3, "PBEsol": 1.3, "LDA": 4.6}], "agreement": {"margin": 0.4, "all methods": {"on_each_member's_sign": {"agree": 3, "disagree": 0}, "on_each_pair's_order": {"agree": 2, "disagree": 1}}, "PBEsol against r²SCAN+rVV10": {"on_each_member's_sign": {"agree": 3, "disagree": 0}, "on_each_pair's_order": {"agree": 2, "disagree": 1}, "mean_difference": 0.933, "mean_absolute_difference_as_percent_of_the_mean_size": 22.5, "mean_absolute_difference_in_changes_between_members_as_percent_of_their_mean_size": 18.4}, "LDA against r²SCAN+rVV10": {"on_each_member's_sign": {"agree": 3, "disagree": 0}, "on_each_pair's_order": {"agree": 3, "disagree": 0}, "mean_difference": -0.833, "mean_absolute_difference_as_percent_of_the_mean_size": 47.4, "mean_absolute_difference_in_changes_between_members_as_percent_of_their_mean_size": 49.4}}}, {"quantity": "1000 over the mean static permittivity", "methods_and_checks": ["DFT in VASP at 0 K, in small ordered cells, from structures that the learned potential PET-MAD proposed. Each functional has its own relaxations. A ferroelectric cell's permittivity is that of one frozen domain. So a dopant or strain that makes it more polar can lower it here, and yet raise it at room temperature, by bringing the Curie point nearer. No such permittivity has a check against measurements. Of the checks against measurements that bear on such cells, r²SCAN+rVV10 passed 2 and missed 3, as the members' records say. Undoped SrTiO₃ is slightly ferroelectric here in r²SCAN+rVV10 and PBEsol, but not in the LDA, so a change that undoes this can raise its permittivity. The real crystal isn't polar even when cold, because of its ions' quantum motion, which is left out here."], "members": [{"member": "(001)", "note": "By formal charges, its ions' shifts give a polarisation in µC/cm² of 16 in r²SCAN+rVV10, 17 in PBEsol and 12.1 in the LDA. Its own record lists a doubt.", "r²SCAN+rVV10": 11.6, "PBEsol": 10.6, "LDA": 11.2}, {"member": "(110)", "note": "By formal charges, its ions' shifts give a polarisation in µC/cm² of 3.2 in r²SCAN+rVV10, 7 in PBEsol and 0 in the LDA. Its own record lists a doubt.", "r²SCAN+rVV10": 1.7, "PBEsol": 3.2, "LDA": 3.1}, {"member": "(111)", "note": "Its own record lists a doubt.", "r²SCAN+rVV10": 3.6, "PBEsol": 2.1, "LDA": 5.4}], "agreement": {"margin": 0.4, "all methods": {"on_each_member's_sign": {"agree": 3, "disagree": 0}, "on_each_pair's_order": {"agree": 2, "disagree": 1}}, "PBEsol against r²SCAN+rVV10": {"on_each_member's_sign": {"agree": 3, "disagree": 0}, "on_each_pair's_order": {"agree": 2, "disagree": 1}, "mean_difference": -0.333, "mean_absolute_difference_as_percent_of_the_mean_size": 23.7, "mean_absolute_difference_in_changes_between_members_as_percent_of_their_mean_size": 30.3}, "LDA against r²SCAN+rVV10": {"on_each_member's_sign": {"agree": 3, "disagree": 0}, "on_each_pair's_order": {"agree": 3, "disagree": 0}, "mean_difference": 0.933, "mean_absolute_difference_as_percent_of_the_mean_size": 21.3, "mean_absolute_difference_in_changes_between_members_as_percent_of_their_mean_size": 22.2}}}, {"quantity": "the permittivity between fields of ±1 MV/cm normal to the film", "methods_and_checks": ["DFT in VASP at 0 K, in small ordered cells, from structures that the learned potential PET-MAD proposed. Each functional has its own relaxations. Of the checks against measurements that bear on such cells, r²SCAN+rVV10 passed none and missed 1, as the members' records say."], "members": [{"member": "(001)", "note": "The field switches it in the LDA. Its own record lists a doubt.", "r²SCAN+rVV10": 60.3, "PBEsol": 53.5, "LDA": 276.0}, {"member": "(110)", "note": "The field switches it in r²SCAN+rVV10 and PBEsol. Its own record lists a doubt.", "r²SCAN+rVV10": 248.0, "PBEsol": 268.0, "LDA": 201.0}, {"member": "(111)", "note": "Its own record lists a doubt.", "r²SCAN+rVV10": 222.0, "PBEsol": 247.0, "LDA": 173.0}], "agreement": {"margin": 6.0, "all methods": {"on_each_member's_sign": {"agree": 3, "disagree": 0}, "on_each_pair's_order": {"agree": 1, "disagree": 2}}, "PBEsol against r²SCAN+rVV10": {"on_each_member's_sign": {"agree": 3, "disagree": 0}, "on_each_pair's_order": {"agree": 3, "disagree": 0}, "mean_difference": 12.7, "mean_absolute_difference_as_percent_of_the_mean_size": 9.8, "mean_absolute_difference_in_changes_between_members_as_percent_of_their_mean_size": 16.9}, "LDA against r²SCAN+rVV10": {"on_each_member's_sign": {"agree": 3, "disagree": 0}, "on_each_pair's_order": {"agree": 1, "disagree": 2}, "mean_difference": 39.9, "mean_absolute_difference_as_percent_of_the_mean_size": 58.8, "mean_absolute_difference_in_changes_between_members_as_percent_of_their_mean_size": 141.0}}}, {"quantity": "the gap, in eV", "methods_and_checks": ["DFT in VASP at 0 K, in small ordered cells, from structures that the learned potential PET-MAD proposed. Each functional has its own relaxations, but for the hybrids and any G₀W₀, which are on the r²SCAN+rVV10 structures. Of the checks against measurements that bear on such cells, HSE06 passed 1 and missed none, as the members' records say."], "members": [{"member": "(001)", "note": "Its own record lists a doubt.", "r²SCAN+rVV10": 2.57, "PBEsol": 2.2, "LDA": 2.23, "HSE06": 3.71, "dielectric-dependent hybrid": 3.67}, {"member": "(110)", "note": "Its own record lists a doubt.", "r²SCAN+rVV10": 2.39, "PBEsol": 2.05, "LDA": 2.03, "HSE06": 3.5, "dielectric-dependent hybrid": 3.41}, {"member": "(111)", "note": "Its own record lists a doubt.", "r²SCAN+rVV10": 2.36, "PBEsol": 1.98, "LDA": 1.99, "HSE06": 3.48, "dielectric-dependent hybrid": 3.39}], "agreement": {"margin": 0.02, "all methods": {"on_each_member's_sign": {"agree": 3, "disagree": 0}, "on_each_pair's_order": {"agree": 2, "disagree": 0, "too_close_to_tell": 1}}, "PBEsol against r²SCAN+rVV10": {"on_each_member's_sign": {"agree": 3, "disagree": 0}, "on_each_pair's_order": {"agree": 3, "disagree": 0}, "mean_difference": -0.363, "mean_absolute_difference_as_percent_of_the_mean_size": 14.9, "mean_absolute_difference_in_changes_between_members_as_percent_of_their_mean_size": 19.0}, "LDA against r²SCAN+rVV10": {"on_each_member's_sign": {"agree": 3, "disagree": 0}, "on_each_pair's_order": {"agree": 3, "disagree": 0}, "mean_difference": -0.357, "mean_absolute_difference_as_percent_of_the_mean_size": 14.6, "mean_absolute_difference_in_changes_between_members_as_percent_of_their_mean_size": 14.3}, "HSE06 against r²SCAN+rVV10": {"on_each_member's_sign": {"agree": 3, "disagree": 0}, "on_each_pair's_order": {"agree": 2, "disagree": 0, "too_close_to_tell": 1}, "mean_difference": 1.12, "mean_absolute_difference_as_percent_of_the_mean_size": 46.0, "mean_absolute_difference_in_changes_between_members_as_percent_of_their_mean_size": 14.3}, "dielectric-dependent hybrid against r²SCAN+rVV10": {"on_each_member's_sign": {"agree": 3, "disagree": 0}, "on_each_pair's_order": {"agree": 2, "disagree": 0, "too_close_to_tell": 1}, "mean_difference": 1.05, "mean_absolute_difference_as_percent_of_the_mean_size": 43.0, "mean_absolute_difference_in_changes_between_members_as_percent_of_their_mean_size": 38.1}}}]}